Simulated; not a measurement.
{"formula": "Na3PuCl8", "space_group": "P2", "property": "electric field gradients and quadrupole couplings", "method": {"name": "r²SCAN+U (U = 1 eV on Pu)", "program": "dft", "known_error": "In our tests on 74 crystals, none a known magnet or with a U, 83 quadrupole couplings lay typically 10% from the measured ones, but small ones can be far off, and in four salts with nearly degenerate d orbitals Fe's Mössbauer splittings were mostly 1.6 to 3 times too large."}, "notes": ["The gradients are for atoms at rest. Vzz is the tensor's principal value of largest size. A coupling is the size of eQVzz/h, for the isotope's tabulated quadrupole moment Q (Stone, IAEA, INDC(NDS)-0833, 2021). A site's number counts its element's sites in the structure's order.", "Spin–orbit coupling is left out, which can move the gradients at and beside Pu. In our tests it moved some heavy elements' by next to nothing, and Bi's in Bi₂Se₃ by over half.", "The gradients are those of the magnetic state, whose order, uneven filling of the orbitals or slight distortion can give a site a gradient or an asymmetry that the structure's symmetry forbids. Where it makes a site's atoms differ, the largest is given. An NQR line leaves out the hyperfine field of that order, which would split it.", "The remaining notes are on the crystal's structure and ground state.", "With spin–orbit coupling a gap in r²SCAN+U is usually too narrow, so it needn't be nearer the real one than the gap without.", "r²SCAN+U can choose the wrong magnetic order, or give one to a crystal that really has none."], "caution": "Some of these results are doubtful; see the notes after them.", "values": {"sites": {"Na1": {"Vzz_1e21_V_per_m2": 0.43, "asymmetry": 0.19, "isotope": "23Na", "quadrupole_coupling_size_MHz": 1.08, "highest_NQR_line_MHz": 0.544}, "Na2": {"Vzz_1e21_V_per_m2": -0.44, "asymmetry": 0.48, "isotope": "23Na", "quadrupole_coupling_size_MHz": 1.11, "highest_NQR_line_MHz": 0.576}, "Na3": {"Vzz_1e21_V_per_m2": -0.55, "asymmetry": 0.49, "isotope": "23Na", "quadrupole_coupling_size_MHz": 1.37, "highest_NQR_line_MHz": 0.714}, "Pu": {"Vzz_1e21_V_per_m2": null}, "Cl1": {"Vzz_1e21_V_per_m2": 5.8, "asymmetry": 0.67, "Vzz_axis": "towards a neighbouring Pu", "isotope": "35Cl", "quadrupole_coupling_size_MHz": 11.5, "highest_NQR_line_MHz": 6.14}, "Cl2": {"Vzz_1e21_V_per_m2": 4.88, "asymmetry": 0.1, "Vzz_axis": "at 13° to its shortest bond (to Pu)", "isotope": "35Cl", "quadrupole_coupling_size_MHz": 9.64, "highest_NQR_line_MHz": 4.83}, "Cl3": {"Vzz_1e21_V_per_m2": 4.09, "asymmetry": 0.17, "Vzz_axis": "at 15° to its shortest bond (to Pu)", "isotope": "35Cl", "quadrupole_coupling_size_MHz": 8.07, "highest_NQR_line_MHz": 4.05}, "Cl4": {"Vzz_1e21_V_per_m2": 26.0, "asymmetry": 0.06, "Vzz_axis": "towards a neighbouring Cl", "isotope": "35Cl", "quadrupole_coupling_size_MHz": 51.4, "highest_NQR_line_MHz": 25.7}}}, "structure": {"cell": {"a": 6.854, "b": 8.214, "c": 7.184, "beta": 117.32}, "sites": [["Na", "1a", 0, 0, 0], ["Na", "1b", 0, 0.2516, 0.5], ["Na", "1c", 0.5, 0.7422, 0], ["Pu", "1a", 0, 0.4948, 0], ["Cl", "2e", 0.2147, 0.5017, 0.7797], ["Cl", "2e", 0.2297, 0.2661, 0.2646], ["Cl", "2e", 0.2573, 0.7268, 0.2321], ["Cl", "2e", 0.3017, 0.0318, 0.8347]], "relaxed_in": "r²SCAN+U (U = 1 eV on Pu)", "starting_structure": "a calculated one from the Alexandria database"}, "ground_state": {"method": "r²SCAN+U", "program": "dft", "energy_above_hull_meV_per_atom": 83, "magnetic_order": "antiferromagnetic"}, "notes_on_the_results": {"notes": ["In 10²¹ V/m², Vzz comes out as +20.0 (asymmetry 1.00) at Pu. That isn't given as a value, since the f shell may be partly filled, and this calculation can't be relied on for which of its orbitals are filled.", "By Löwdin's projections, Cl1's p orbital along the axis of Vzz holds 1.74 electrons, and the two across it 1.86 each on average; Cl2's p orbital along the axis of Vzz holds 1.76 electrons, and the two across it 1.85 each on average; Cl4's p orbital along the axis of Vzz holds 1.49 electrons, and the two across it 1.96 each on average. These counts move charge from anions to cations, so they compare only between sites with like neighbours, and to about 0.03 electron. In our tests such counts followed large changes of a gradient, but not always those of about 10%.", "Where the asymmetry is near 1, Vzz's sign and axis say little.", "The remaining notes are on the crystal's structure and ground state.", "The crystal's relaxation began in space group C222 with 12 atoms in the primitive cell, and didn't keep that symmetry.", "The ground state's moments on plutonium are the spins alone, without the orbital moments that spin–orbit coupling brings. The real moments on plutonium, and their order, may be quite different, or they may vanish.", "The electrons with a U may settle in several states, and this is the lowest that a search found in this cell. An order of f orbitals can distort a crystal far more here than it really does."]}, "run_times": {"this_property": ["r²SCAN+U single point with electric field gradients (24 atoms, 60 k-points, spin-polarised): 46 s on 16 vCPUs (AMD EPYC).", "r²SCAN+U single point (24 atoms, 60 k-points, spin-polarised): 53 s on 16 vCPUs (AMD EPYC).", "Together these used 26 vCPU-minutes."]}}